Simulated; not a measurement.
{"formula": "CsRbCdGe", "space_group": "Amm2", "property": "spin–orbit splittings at the band edges", "method": {"name": "r²SCAN with spin–orbit coupling", "program": "dft", "known_error": "In our tests on 11 semiconductors with no atom heavier than tellurium, r²SCAN's split-off energies were typically 5% under the measured ones (in Carrier and Wei, arXiv:cond-mat/0403409), while its gaps are usually too narrow, and its spin splittings have had only one test against measurement (Sakano et al., arXiv:1205.3005)."}, "notes": ["The bands, and so the gap, were made self-consistent with spin–orbit coupling, with no atom moved."], "caution": "The crystal's structure or ground state is in some doubt; see the notes after the results.", "values": {"r²SCAN_gap_without_the_coupling_eV": 0.33, "r²SCAN_gap_with_the_coupling_eV": 0.33, "valence_top_at": "Γ", "conduction_bottom_at": "Γ", "valence_spin_splitting_meV": 0, "valence_spin_splitting_coefficient_α_eV_Å": 0.08, "conduction_spin_splitting_meV": 0, "conduction_spin_splitting_coefficient_α_eV_Å": 0.16}, "structure": {"cell": {"a": 6.636, "b": 11.4, "c": 8.389}, "sites": [["Cs", "4d", 0, 0.1687, 0], ["Rb", "4e", 0.5, 0.1683, 0.2827], ["Cd", "4c", 0.2493, 0, 0.6364], ["Ge", "2a", 0, 0, 0.3972], ["Ge", "2b", 0.5, 0, 0.8754]], "relaxed_in": "r²SCAN", "starting_structure": "a calculated one from the Open Quantum Materials Database"}, "ground_state": {"method": "r²SCAN", "program": "dft", "energy_above_hull_meV_per_atom": 7, "magnetic_order": "none"}, "notes_on_the_results": {"notes": ["Without the coupling, neither edge is a threefold level that lies clear of the other bands, so no split-off energy is given.", "Spins at the valence edge: the band's two branches lie within 1 meV of each other. Near Γ they part by 2αk, with a linear coefficient α of 0.08 eV Å along [0 1 0], under 0.05 along [1 0 0], and next to nothing at right angles to both. The spins mix Rashba's pattern with Dresselhaus's. Their component along any one axis makes up at most 90% of their squared length, with each direction of k weighted by its splitting squared. Rashba's pattern makes up 20% of the spins' squared length, with the same weights.", "Spins at the conduction edge: the band's two branches lie within 1 meV of each other. Near Γ they part by 2αk, with a linear coefficient α of 0.16 eV Å along [1 0 0], 0.06 along [0 1 0], and next to nothing at right angles to both. The spins mix Rashba's pattern with Dresselhaus's. Their component along any one axis makes up at most 87% of their squared length, with each direction of k weighted by its splitting squared. Rashba's pattern makes up 83% of the spins' squared length, with the same weights.", "The remaining notes are on the crystal's structure and ground state.", "In r²SCAN, a gap as narrow as this crystal's is often half the real one, or less."]}, "run_times": {"this_property": ["r²SCAN+SOC single point with band energies (8 atoms, 48 k-points, with a search for the band edges over many further k-points): 37 s on 16 vCPUs (Intel Xeon)."]}}